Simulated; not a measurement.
{"formula": "K2BaPuO4", "space_group": "P2/m", "property": "effective masses", "method": {"name": "r²SCAN without spin–orbit coupling or phonons, as the bare bands' conductivity masses, averaged over each edge's carriers at 300 K", "program": "The DFT code and BoltzTraP2 26.3.1"}, "notes": ["A carrier's mass is the harmonic mean over directions.", "The distance to the next band is the least at one k-point, among the states within 0.1 eV of the edge.", "The moments are held in their order, which a real crystal may have lost at 300 K. Another order, even of nearly the same energy, can halve or double a heavy mass.", "In reality an actinide's 5f bands are much changed by spin–orbit coupling and by correlation, which are left out, so the figures for any edge that is made of them are only a rough guide.", "The remaining notes are on the crystal's structure and ground state.", "A partly filled 5f shell has several states in r²SCAN, and a calculation can end in one that is up to 0.1 eV per atom above the lowest, with another gap and another ranking of the magnetic orders.", "r²SCAN puts the filled 5f levels of plutonium too high and the empty ones too low, so the real gap may be much wider than r²SCAN's, as it was by 1.5 to 2 eV in our tests of three dioxides.", "With spin–orbit coupling a gap in r²SCAN is usually too narrow, so it needn't be nearer the real one than the gap without.", "r²SCAN can choose the wrong magnetic order, or give one to a crystal that really has none."], "caution": "Some of these results are doubtful; see the notes after them.", "values": {"electron_mass_mₑ": 2.1, "electron_masses_by_direction_mₑ": {"at 10° from a": 1.2, "along b": 2.5, "at 10° from the normal to the ab plane": 5.2}, "electron_density_of_states_mass_mₑ": 2.2, "effective_density_of_conduction_states_at_300_K_per_cm3": 8.2e+19, "distance_to_the_next_conduction_band_of_its_spin_eV": 0.16, "hole_mass_mₑ": 20, "hole_masses_by_direction_mₑ": {"at 13° from [10−1]": 9.6, "along b": 41, "at 13° from [101]": 45}, "hole_density_of_states_mass_mₑ": 12, "effective_density_of_valence_states_at_300_K_per_cm3": 1e+21, "distance_to_the_next_valence_band_of_its_spin_eV": 0.15}, "structure": {"cell": {"a": 6.598, "b": 3.665, "c": 6.596, "beta": 110.9}, "sites": [["K", "1a", 0, 0, 0], ["K", "1e", 0.5, 0.5, 0], ["Ba", "1f", 0, 0.5, 0.5], ["Pu", "1g", 0.5, 0, 0.5], ["O", "2m", 0.2924, 0, 0.6889], ["O", "2n", 0.2937, 0.5, 0.3043]], "relaxed_in": "r²SCAN", "starting_structure": "a calculated one from the Alexandria database"}, "ground_state": {"method": "r²SCAN", "program": "dft", "energy_above_hull_meV_per_atom": 30, "magnetic_order": "antiferromagnetic"}, "notes_on_the_results": {"notes": ["The gap of these bands, 1.27 eV, is well under HSE06's, 3.10, so their edges may be other states than the real ones, or have other shapes.", "The magnetic cell is twice as large as the crystal's primitive cell. That folds the bands, so the next band can be the same one, brought from another wavevector.", "The remaining notes are on the crystal's structure and ground state.", "The ground state's moments on plutonium are the spins alone, without the orbital moments that spin–orbit coupling brings. The real moments on plutonium, and their order, may be quite different, or they may vanish."], "on_the_method": {"known_error": "We have no test on magnets or on bands as narrow as its holes', whose masses depend strongly on the functional, and whose real carriers often hop as small polarons."}}, "run_times": {"this_property": ["r²SCAN single point with band energies, 5 runs (16 atoms, 5×5×5 k-mesh, spin-polarised): from 32 s (bands at 58 k-points) to 2.8 min (bands at 320 k-points) on 16 vCPUs (Intel Xeon), summing to 7.7 min.", "BoltzTraP2, band interpolation and Boltzmann transport (16 atoms, 14 bands, 427 irreducible k-points): 8 s on 4 vCPUs (Intel Xeon).", "Together these used 2.1 vCPU-hours."]}}